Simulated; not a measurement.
{"formula": "K2YUS4", "space_group": "P2/m", "property": "relaxed structure and formation energy", "method": {"name": "r²SCAN+rVV10", "program": "dft", "known_error": "On compounds of Pa to Cm in our tests, with or without rVV10, it missed over 50 measured formation enthalpies by 0.07 to 0.08 eV per atom and 147 volumes by 2.2% on average. Its competing phases and elements may have used any of our builds. Put on one zero, their energies agreed within 0.13 meV per atom in nine of ten, but about one magnetic run in fifty ended in another state."}, "notes": ["A learned potential took the relaxation's first steps, and DFT finished it. No distortion of lower symmetry was looked for, except any that an order of spins or orbitals brings, so the crystal may be unstable against one.", "The values with spin–orbit coupling rest on a further run, with no atom moved and the spins started along c. All the others leave it out. With Pa to Cm we haven't tested the coupling's effect on the formation energy against measurement, and it can differ much between functionals and between programs.", "The hull is built from a list of measured and predicted phases of these elements, in the same method. Most of those were relaxed by a learned potential and then loosely by DFT, which in a few left the potential's cell as it was.", "In our tests the cohesive energies of 22 transition metals missed by 0.4 eV per atom on average, and a compound carries its elements' errors in proportion.", "In our tests the cohesive energies of Th to Cm missed by up to 1 eV per atom.", "The states at the Fermi level are averaged over about 0.1 eV.", "A label such as K1 counts that element's sites, in the structure's order.", "The formation energy is relative to bcc K, hcp Y (ferromagnetic in r²SCAN+rVV10, unlike the real metal; the moments lower that metal by about 40 meV per Y atom), α-U and orthorhombic S₈.", "Our list of phases has no other structure of this formula, so none was compared.", "A partly filled 5f shell has several states in r²SCAN, and a calculation can end in one that is up to 0.1 eV per atom above the lowest, with another gap and another ranking of the magnetic orders.", "The moments on uranium are the spins alone, without the orbital moment, which opposes the spin and is usually as large or larger. The real moments on uranium, and their order, may be quite different, or they may vanish.", "Uranium has no stable isotope, so this crystal is radioactive.", "r²SCAN+rVV10 can give a metal moments that are too large, or that the real one lacks, and can choose the wrong order."], "caution": "Some of these results are doubtful; see the notes after them.", "structure": {"cell": {"a": 7.083, "b": 4.057, "c": 7.64, "beta": 107.84}, "sites": [["K", "1a", 0, 0, 0], ["K", "1e", 0.5, 0.5, 0], ["Y", "1f", 0, 0.5, 0.5], ["U", "1g", 0.5, 0, 0.5], ["S", "2m", 0.2308, 0, 0.7059], ["S", "2n", 0.2586, 0.5, 0.2924]], "relaxed_in": "r²SCAN+rVV10", "before_relaxation": {"source": "a calculated one from the Alexandria database", "space_group": "P2/m", "cell": {"a": 7.026, "b": 4.058, "c": 7.762, "beta": 107.59}, "sites": [["K", "1a", 0, 0, 0], ["K", "1e", 0.5, 0.5, 0], ["Y", "1f", 0, 0.5, 0.5], ["U", "1g", 0.5, 0, 0.5], ["S", "2m", 0.2343, 0, 0.7035], ["S", "2n", 0.2656, 0.5, 0.2967]]}}, "values": {"formation_energy_eV_per_atom": -1.984, "energy_above_hull_meV_per_atom": 8, "cohesive_energy_eV_per_atom": 5.05, "band_gap_eV": 0.0, "states_at_fermi_level_per_eV_per_atom": 0.1, "unenhanced_sommerfeld_coefficient_mJ_per_K2_per_mol_of_atoms": 0.23, "density_g_per_cm3": 4.24, "volume_Å3_per_atom": 26.12, "magnetic_order": "ferromagnetic", "kind_of_order_is_decided_in_this_method": false, "net_moment_μB_per_formula_unit": 3.0, "formation_energy_with_spin_orbit_eV_per_atom": -1.974, "band_gap_with_spin_orbit_eV": 0.0, "states_at_fermi_level_with_spin_orbit_per_eV_per_atom": 0.1, "dimensions_of_bonding": 3, "is_polar": false, "nearest_neighbours_Å": {"Y–S": 2.77, "U–S": 2.81, "K–S": 3.15}, "neighbours": {"K1": "6 S (4 at 3.15 and 2 at 3.16 Å) [KS₆ octahedron, angles 79 to 101°]", "K2": "6 S (4 at 3.19 and 2 at 3.20 Å) [KS₆ octahedron, angles 79 to 101°]", "Y": "6 S at 2.77 Å [YS₆ octahedron, angles 86 to 94°]", "U": "6 S (4 at 2.81 and 2 at 2.82 Å) [US₆ octahedron, angles 85 to 95°]", "S1": "2 Y at 2.77 Å, 1 U at 2.82 Å and 3 K (1 at 3.16 and 2 at 3.19 Å)", "S2": "1 Y at 2.77 Å, 2 U at 2.81 Å and 3 K (2 at 3.15 and 1 at 3.20 Å)"}, "lowest_mixture_of_other_formulas": [{"formula": "KUS2", "space_group": "R-3m", "share_of_atoms": 0.5, "formation_energy_eV_per_atom": -1.777, "structure_is_from": "Alexandria"}, {"formula": "KYS2", "space_group": "R-3m", "share_of_atoms": 0.5, "formation_energy_eV_per_atom": -2.206, "structure_is_from": "the Materials Project"}], "energy_above_that_mixture_meV_per_atom": 8}, "notes_on_the_results": {"notes": ["Through its 6 S, Y shares edges with 2 Y and 4 U. Through its 6 S, U shares edges with 4 Y and 2 U. That count leaves out K.", "The magnetic order is undecided, since the lowest states are too close to rank with confidence.", "It has no gap, as the valence and conduction bands overlap, by at least 0.28 eV. r²SCAN puts the filled 5f levels of uranium too high and the empty ones too low, which can close a gap, and then makes its magnetic order unreliable.", "With spin–orbit coupling it has no gap, as the valence and conduction bands, of both spins together, overlap by at least 0.41 eV. Without it there is none, as they overlap by at least 0.28 eV. The two overlaps come from different k-points, so a change in them needn't all be the coupling's."]}, "run_times": {"relaxation_and_ground_state": ["The learned potential PET-OMat, first guess at the structure, which DFT may not use (8 atoms): 6 s on 4 vCPUs (AMD EPYC).", "r²SCAN+rVV10 single point (8 atoms, 50 k-points, spin-polarised): 5.2 min on 4 vCPUs (Intel Xeon).", "r²SCAN+rVV10 single point, 14 runs (spin-polarised): from 32 s (8 atoms, 168 k-points, light settings) to 7.0 min (32 atoms, 144 k-points) on 16 vCPUs (Intel Xeon), summing to 25 min.", "r²SCAN+rVV10 relaxation, with its SCF unconverged (8 atoms, 200 k-points, spin-polarised, 1 step): 4.9 min on 16 vCPUs (Intel Xeon).", "r²SCAN+rVV10 relaxation, 6 runs (spin-polarised): from 2.9 min (16 atoms, 96 k-points, 4 steps) to 10 min (8 atoms, 200 k-points, 6 steps) on 16 vCPUs (Intel Xeon), summing to 38 min.", "r²SCAN+rVV10 single point (8 atoms, 168 k-points, light settings): 15 s on 4 vCPUs (Intel Xeon).", "r²SCAN+rVV10 single point, 5 runs (spin-polarised, light settings): from 30 s (16 atoms, 90 k-points) to 84 s (32 atoms, 45 k-points) on 16 vCPUs (Intel Xeon), summing to 3.9 min.", "r²SCAN+rVV10 single point with band energies, 5 runs (8 atoms, 576 k-points, spin-polarised): from 2.6 min (bands at 33 k-points) to 4.4 min (bands at 321 k-points) on 16 vCPUs (Intel Xeon), summing to 17 min.", "r²SCAN+rVV10 single point with density of states (8 atoms, 96 k-points, 768-point k-mesh for the density of states, spin-polarised): 40 s on 16 vCPUs (Intel Xeon).", "r²SCAN+rVV10+SOC single point with density of states (8 atoms, 96 k-points, 768-point k-mesh for the density of states): 66 s on 16 vCPUs (Intel Xeon).", "r²SCAN+rVV10+SOC single point with band energies (8 atoms, 96 k-points, bands at 18 k-points): 34 s on 16 vCPUs (Intel Xeon).", "Together these used 25 vCPU-hours."]}}